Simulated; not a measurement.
{"formula": "AuGeSiP3", "space_group": "Cm", "property": "Bader charges", "method": {"name": "r²SCAN, with Bader's analysis of the density", "program": "our DFT code", "known_error": "In our tests on over 100 crystals, our DFT code's and VASP's mean charges of an element differed by 0.01 e in the median, and by about 0.3 e at most, in perchlorates, where our DFT code's match a calculation with all the electrons."}, "notes": ["Sites are numbered by element in the order of the structure's list, and are given only where an element's atoms differ by 0.05 e or more.", "A Bader charge is not an oxidation state: in a salt it's usually smaller, and in an alloy it also counts how the atoms share the space.", "Our own script averages the atoms' charges, and gives any maximum of the density on a bond between two like atoms of a non-metal or metalloid to those atoms.", "Electrons between the atoms, as in an electride, count as an atom's unless the density has a maximum there.", "The values leave out spin–orbit coupling."], "caution": "The crystal's structure or ground state is in some doubt; see the notes after the results.", "values": {"mean_charges_e": {"Au": -0.18, "Ge": 0.75, "Si": 2.01, "P": -0.86}, "charges_of_unlike_sites_e": {"P1": -1.02, "P2": -0.77, "P3": -0.8}, "mean_basin_volumes_Å3": {"Au": 23.9, "Ge": 16.5, "Si": 9.5, "P": 23.0}}, "structure": {"cell": {"a": 12.633, "b": 3.796, "c": 5.508, "beta": 115.67}, "sites": [["Au", "2a", 0, 0, 0], ["Ge", "2a", 0.3338, 0, 0.3345], ["Si", "2a", 0.664, 0, 0.6634], ["P", "2a", 0.17, 0, 0.9095], ["P", "2a", 0.5036, 0, 0.2789], ["P", "2a", 0.8255, 0, 0.5839]], "relaxed_in": "r²SCAN", "starting_structure": "a calculated one from the Open Quantum Materials Database"}, "ground_state": {"method": "r²SCAN", "program": "our DFT code", "energy_above_hull_meV_per_atom": 61, "magnetic_order": "none"}, "notes_on_the_results": {"notes": ["The remaining notes are on the crystal's structure and ground state.", "The ground state's bands, in r²SCAN, touch or overlap only slightly, and that functional can close a real gap."]}, "run_times": {"this_property": ["Our DFT code, r²SCAN single point with Bader charges (6 atoms, 972 k-points): 14 s on 16 vCPUs (AMD EPYC)."]}}